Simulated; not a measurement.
{"property": "adsorption energy", "adsorbate": "O3", "adsorbate_name": "ozone", "adsorbate_formula": "O3", "surface": "a free sheet of graphene", "series": ["Adsorption of oxidants on a free sheet of graphene, changing the oxidant", "Adsorption of O3 on layered materials, changing the material"], "definition": "The energy of the slab with one adsorbate, less those of the relaxed clean slab and the free adsorbate, so that a negative one means binding. It has no zero-point, thermal or spin–orbit term.", "method": "Plane-wave PAW DFT, with a dipole correction and Gaussian smearing of 0.2 eV, extrapolated to none. r²SCAN+rVV10 relaxed the slabs at a cutoff of 570 eV with a shifted 3×3 mesh. rev-vdW-DF2 and RPBE-D3 are self-consistent single points on those structures, at 510 eV. D3 is the dftd3 library's, with zero damping for RPBE. The free adsorbate is in a box, at Γ with 0.01 eV of smearing. The DFT code's cutoffs are the middle of a smooth edge, and its single points have its search for lower electronic states. The slab's runs have no spin.", "slab": "The sheet has the bulk crystal's lattice, and one atom is held so that it can't drift. Its cell has 50 C, and one adsorbate on one side, which is 0.77 per nm².", "search": "The learned potential PET-MAD with D3 and another learned potential proposed poses from 208 starts and 24 further moves. DFT took a few steps in 3 trials, and went on to relax 2. The search was for the whole molecule, and didn't look for its reactions, whose products may lie much lower. Starts were put in contact, so a barrier may lie between the gas and a structure here.", "known_errors": "Against 9 measured energies of hydrocarbons, N₂ and CO on graphite or graphene, r²SCAN+rVV10 passed our check. It missed them by 0.01 eV on average (3% of their mean), and changes between like cases by 0.02 eV (7%). The other methods' errors in the energies were 6% in rev-vdW-DF2 and 6% in RPBE-D3. In 76 adsorptions of molecules on silicon and, less often, its oxide and nitride, mostly weak ones, the mean differences from our values corrected to CCSD(T) were 8% (0.05 eV) for r²SCAN+rVV10, 10% for rev-vdW-DF2, 12% for ωB97M-V, 15% for RPBE-D3 and 17% for HSE06-D3. In 70 random cases, two searches that were at least as thorough as this one differed by over 0.05 eV in five (by up to 1.2 eV, or about 50%), and in a sixth only one of them found a minimum with the molecule whole. So a lower structure is missed in a few per cent or more. In 25 cases, 1.3 to 2 times the area moved the energy by 0.02 eV on average (1%), and 0.19 at most. In 27 cases on nine crystalline faces, a slab half as thick again moved it by 0.01 eV on average (1%) and 0.08 at most, but on rutile TiO₂(110) the thickness moved it by up to 0.3 eV (12%).", "adsorption_energy_eV": {"r²SCAN+rVV10": -0.38, "rev-vdW-DF2": -0.39, "RPBE-D3": -0.34}, "agreement": "The 3 functionals agree on the sign. They span 0.05 eV, or 13% of r²SCAN+rVV10's value.", "in_r²SCAN+rVV10": {"geometry": {"about": "A bond here is a distance within 0.4 Å of the sum of two covalent radii, or 0.3 Å with H.", "binding": "No atom of it is within bonding distance of the surface, and it has no ordinary hydrogen bond.", "pair_that_comes_nearest_to_a_bond_ang": {"adsorbate O to surface C": 3.01}, "height_of_its_lowest_O_over_the_outermost_C_ang": 2.87, "its_most_changed_bonds_free_and_adsorbed_ang": {"O–O": [[1.257, 1.281], [1.257, 1.28]]}, "largest_move_in_the_slab_but_for_H_ang": {"C": 0.07}, "shortest_distance_to_its_periodic_images_ang": 10.1}, "parts_of_the_energy_eV": {"straining_the_slab": 0.0, "straining_the_adsorbate": 0.03, "joining_the_two_in_those_shapes": -0.41}, "rVV10's_term_within_the_whole_eV": -0.12, "bader_charges_e": {"net_on_the_adsorbate's_atoms": -0.26}, "dipole_of_the_free_adsorbate_debye": 0.65, "work_function_clean_and_covered_eV": [4.27, 5.28], "vibrations": {"about": "Harmonic and unscaled. The slab is fixed. Modes against the surface are rough, and those under 100 cm⁻¹ aren't listed.", "free_per_cm": [1244, 1152, 749], "adsorbed_per_cm": [1126, 1067, 710, 121], "change_of_zero_point_energy_on_adsorption_eV": 0.01}, "structure": {"about": "In Å, from the slab's nearest atom, with z along the outward normal.", "cell_ang": [[12.274, 0.0, 0.0], [-6.137, 10.629, 0.0], [0.0, 0.0, 17.0]], "adsorbate": ["O 0.29 2.52 2.90", "O 0.29 1.31 3.32", "O -0.65 0.55 2.89"], "nearest_atoms_of_the_slab": ["C 0.00 0.00 0.00", "C 1.23 2.13 0.00", "C 0.00 1.42 0.00", "C -1.23 -0.71 0.01", "C 1.23 3.54 0.01", "C -1.23 2.13 0.00", "C 0.00 4.25 0.01", "C -1.23 3.54 0.01", "C -2.45 0.00 0.02", "C -2.45 1.42 0.02", "C 1.23 -0.71 0.01", "C 2.46 1.42 0.01"]}}, "orbital_levels_from_the_vacuum_eV": {"about": "An empty level within 1.2 eV of the vacuum is left out.", "r²SCAN+rVV10": {"free_adsorbate": {"highest_filled": -8.2, "lowest_empty": -6.0}}}, "runs_below": "They are those on the slab with its adsorbate, and any that ran out of memory. The references' had like inputs, and are left out with their warnings. The first steps were stopped after six on purpose, which the DFT code can call a failure.", "run_times": ["relaxations with a learned potential, and not DFT (53 atoms): 27 s on one shared H100.", "search for poses with the learned potential PET-MAD-S 1.6.0 and D3 (53 atoms): 514 s on 16 vCPUs (AMD EPYC).", "r²SCAN+rVV10 first steps from several poses in the DFT code (53 atoms): 202 s on 8 vCPUs (AMD EPYC).", "r²SCAN+rVV10 relaxation, 2 runs (53 atoms): 238 to 482 s each on 8 vCPUs (AMD EPYC).", "r²SCAN+rVV10 forces at displaced structures, for vibrations, in the DFT code (53 atoms): 563 s on 8 vCPUs (AMD EPYC).", "r²SCAN+rVV10 single point (53 atoms): 94 s on 8 vCPUs (AMD EPYC).", "rev-vdW-DF2 and RPBE single points (53 atoms): 42 s on 8 vCPUs (AMD EPYC)."]}